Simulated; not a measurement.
{"formula": "Ta5Ga3", "space_group": "I4/mcm", "property": "optical response and colour of a metal", "method": {"name": "r²SCAN", "program": "dft", "known_error": "In our tests on 21 metals, its reflectance near 633 nm missed the measured one by 4 percentage points in the median, but by 19 to 28 in copper, TiN and AuAl₂, and in an earlier test by 38 in VN."}, "notes": ["The spectrum is that of independent particles, without local fields or spin–orbit coupling. The free electrons' damping isn't calculated, but taken as 0.1 eV. The transitions between bands are smeared by 0.1 eV, and their lifetimes, which would smooth peaks and dips, are left out.", "A reflectance is a flat surface's at normal incidence, and the colour is that of its mirror reflection in daylight. They and ε are means over polarisations. The film is free-standing and has that mean ε, and the sunlight is AM1.5G. The sphere is far smaller than the wavelength, and a value for a range is a mean over photon energy.", "The lowest plasmon is taken as the first energy at which ε₁ rises through zero with an ε₂ under 2, or under 5 if that zero is sharp. The strongest peak of energy loss can lie far higher. Over 8 eV ε₁ often grazes zero, so the plasmon can be many eV wide, and another zero could have counted. Its energy hasn't been tested against measurement."], "values": {"unscreened_plasma_energy_of_free_electrons_eV": 3.61, "least_unscreened_plasma_energy_over_polarisations_eV": 3.2, "polarisation_of_plasmon_and_onset": "across c", "lowest_plasmon_eV": 19.9, "interband_onset_eV": null, "reflectance_percent": {"450 nm": 46, "550 nm": 47, "633 nm": 49, "650 nm": 49}, "permittivity_at_633_nm": {"ε1": 4.4, "ε2": 18}, "interband_ε2": {"0.5 eV": 56, "0.75 eV": 29, "1 eV": 23, "1.25 eV": 24, "1.5 eV": 26, "2 eV": 18, "3 eV": 15, "5 eV": 12}, "colour_CIELAB": {"L*": 74, "a*": 1, "b*": 1, "C*": 1}, "sunlight_absorbed_by_an_opaque_piece_percent": 47, "daylight_through_a_10_nm_film_percent": 25, "width_of_hyperbolic_range_eV": 0.0, "absorption_of_a_small_sphere_in_water_um2_per_um3": {"400 to 700 nm": 13, "700 to 1350 nm": 5.4}, "mean_interband_ε2_from_800_to_2500_nm": 28}, "structure": {"cell": {"a": 6.708, "c": 11.825}, "sites": [["Ta", "4c", 0, 0, 0], ["Ta", "16l", 0.1626, 0.6626, 0.1551], ["Ga", "4a", 0, 0, 0.25], ["Ga", "8h", 0.3666, 0.8666, 0]], "relaxed_in": "r²SCAN", "starting_structure": "a calculated one from the Materials Project"}, "ground_state": {"method": "r²SCAN", "program": "dft", "energy_above_hull_meV_per_atom": 18, "magnetic_order": "none"}, "notes_on_the_results": {"notes": ["The free electrons' plasma energy is 3.61 eV (3.8 across c and 3.2 along c). The plasmon is given for light polarised across c, where the crystal conducts best. That polarisation's ε₁ first rises through zero at 1.01 eV, but with an ε₂ of 23 that is too damped to count as a plasmon. The lowest zero that is sharp, or has little loss, is the plasmon at 19.90 eV.", "For light polarised across c, the ε₂ of the transitions between bands is already over 1 at 0.3 eV, the lowest energy that is looked at, so no onset is given. A clear window, in which it stays under 1 just above the plasmon, is looked for only where the plasmon lies under 5 eV.", "The absorption of a small sphere of it in water has no strong, clear peak between 0.5 and 5 eV, but rises to 44 μm² per μm³ by 5 eV. The sphere's plasmon needs ε₁ near −3.5 and a small ε₂.", "From 6.44 eV to 7.01 eV, ε₁ is negative for one polarisation and positive for another, and that is the widest of several such stretches. But to count as hyperbolic it has to be larger in size than ε₂ in both, and no such range is 0.05 eV wide. Within that stretch it comes nearest at 6.60 eV, where ε is 1.1 + 7.5i across c and −1.2 + 8.3i along c."]}, "run_times": {"this_property": ["r²SCAN single point with independent-particle optics (16 atoms, 245 k-points, 130 empty bands): 41 min on 4 vCPUs (AMD EPYC)."]}}